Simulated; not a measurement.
{"formula": "WS2", "space_group": "P6_3/mmc", "property": "point defect", "of": {"defect": "Tm on W's site"}, "method": {"name": "HSE06 supercell at one k-point, with the atoms relaxed from where r²SCAN+rVV10 left them after a search in PBEsol, and corrected for its size, with r²SCAN+rVV10's changes of energy in a larger supercell of 114 atoms, with the 4f electrons of Tm held in the core, as many as Tm³⁺ has", "program": "VASP 6.6.1, with our DFT code for the band gap and the permittivities, and pydefect 0.10.1 for the correction", "known_error": "This sort of defect wasn't checked systematically, but donors' levels deeper than 0.1 eV were 0.3 eV from measured ones on average, and anion vacancies' 0.5 eV; any level at which the 4f shell of Tm gains or loses an electron is missing, and so is any charge that needs one; those tests had no larger supercell and no relaxation in the hybrid."}, "notes": ["Charges from +1 to −1 were calculated, in a supercell of 54 atoms whose images lie 9.5 Å apart. There, at one mean-value k-point, away from Γ, VASP relaxed eleven defect structures with PBEsol, and then, with r²SCAN+rVV10, the best at each charge that the defect held. A relaxation stops, often at its first step in the second functional, once it is predicted to gain under 4 meV more in the first or 8 meV in the second, and that gain is counted. One that runs out of steps may have up to 50 meV left. The size correction (after Kumagai and Oba) uses a static permittivity of 5.4 to 13.3 by axis.", "The 4f electrons of Tm are held in the core, so any band edge, level or trapping that they would bring is left out.", "No charge more negative than −1 was calculated, though it may reach one, so a level may be missing. This Tm has three valence electrons fewer than the W that it replaces, so the defect could take electrons as far as a charge of −3, and may well have further acceptor levels. Only the nearest neighbours are listed, so longer bonds may be left out.", "The remaining notes are on the crystal's structure and ground state.", "The gap in r²SCAN+rVV10 is typically 20 to 30% too narrow, by our tests."], "values": {"host_band_gap_eV": 1.59, "stable_charges": [0, -1], "further_charges_may_be_stable": true, "transition_levels": [{"charges": "0/-1", "above_valence_band_eV": 0.1, "below_conduction_band_eV": 1.49}]}, "structure": {"cell": {"a": 3.17, "c": 12.492}, "sites": [["W", "2c", "1/3", "2/3", 0.25], ["S", "4f", "1/3", "2/3", 0.6249]], "relaxed_in": "r²SCAN+rVV10", "starting_structure": "a measured one from the Crystallography Open Database"}, "ground_state": {"method": "r²SCAN+rVV10", "program": "our DFT code", "energy_above_hull_meV_per_atom": 0, "magnetic_order": "none"}, "notes_on_the_results": {"notes": ["VASP then relaxed the perfect cell and three of the defect's structures in HSE06, on the same lattice but without dispersion forces. The perfect cell's atoms moved by up to 0.02 Å, which gained 0.13 eV, and the defect's structures were given the same moves beforehand. The valence-band top is the perfect cell's highest level, moved by r²SCAN's step from its k-point to the true top. The gap of 1.59 eV is HSE06's by our DFT code on r²SCAN's structure, plus the 0.01 eV by which relaxing widened it at the cell's k-point. These values leave out spin–orbit coupling, which narrows the ground state's gap by 0.05 eV.", "With r²SCAN+rVV10, VASP also relaxed the states that are stable or nearly so in a larger supercell, of 114 atoms whose images lie 13.8 Å apart, and corrected them likewise. That changed their energies by −0.30 eV at 0 and −0.37 eV at −1. HSE06 wasn't run in that cell, and its energies at those charges are given the same changes.", "As the Fermi level rises through the gap, the defect's charge goes from 0 to −1. (0/−1) lies 0.10 eV above the valence-band top and 1.49 eV below the conduction-band bottom. No positive state was found to be stable in the gap.", "Counting from the valence-band top, the study from r²SCAN+rVV10's energies, in HSE06's gap of 1.58 eV on r²SCAN's structure, has (0/−1) at 0.12 eV.", "At a charge of −1, it has 6 S at 2.54 Å, where W had 6 S at 2.40 Å. At a charge of 0, with one unpaired electron and 79% of the atoms' spin on five W, it has 6 S at 2.56 Å, where W had 6 S at 2.40 Å.", "In HSE06 some of the charge is in a band at a charge of +1, so that state is left out.", "The defect's own relaxation in HSE06 gained 0.04 eV at 0 and 0.00 eV at −1."]}, "run_times": {"this_property": ["Our DFT code, r²SCAN single point, 2 runs (6 atoms): 5 s (98 k-points) and 5 s (432 k-points) on 4 vCPUs (AMD EPYC).", "Our DFT code, r²SCAN single point with band energies, 4 runs (6 atoms): from 4 s (98 k-points, bands at 7 k-points) to 5 s (98 k-points, bands at 21 k-points) on 4 vCPUs (AMD EPYC), summing to 18 s.", "Our DFT code, HSE06 single point with band energies (6 atoms, 243 k-points, bands at 4 k-points): 33 s on 16 vCPUs (AMD EPYC).", "Our DFT code, r²SCAN DFPT Γ-point phonons, permittivity and Born charges with their ground state (6 atoms, 243 k-points, 243-point k-mesh for the density and further k-points of its own for the field's response): 18 s on 16 vCPUs (AMD EPYC).", "pydefect, finite-size charge corrections, 14 runs: 2 to 3 s each on 4 vCPUs (AMD EPYC), summing to 33 s.", "Its runs, timed or not, include those on the perfect crystal, and the semilocal search for the defect's structures."]}}